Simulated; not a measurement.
{"formula": "KBeAs", "space_group": "P-6m2", "property": "refractive index and optical absorption", "method": {"name": "r²SCAN by independent particles, moved to HSE06's gap, without excitons, local fields, phonons or spin–orbit coupling", "program": "dft", "known_error": "In our tests on 54 crystals with direct gaps over 1.2 eV, it missed the refractive index measured below the gap by 3% on average, while Abbe numbers were about a quarter too high, and absorption near the edge was often only half the measured."}, "notes": ["The onsets share the error of HSE06's gap. In our tests on 150 semiconductors to which it gave 1 to 4 eV, HSE06 missed the measured gap by 0.3 eV on average, and was up to about 1 eV too narrow in ionic ones.", "The remaining notes are on the crystal's structure and ground state.", "The gap in r²SCAN is typically 20 to 30% too narrow, by our tests."], "caution": "Some of these results are doubtful; see the notes after them.", "values": {"refractive_index_at_long_wavelengths": 2.48, "electronic_permittivity": 6.14, "refractive_index_at_589_nm": 2.83, "refractive_index_at_589_nm_by_polarisation": {"across c": 3.05, "along c": 2.31}, "birefringence_at_long_wavelengths": 0.438, "birefringence_at_589_nm": 0.742, "abbe_number": null, "onset_of_direct_absorption_at_1_per_μm_eV": 2.6, "onset_above_band_gap_eV": 0.91, "onset_of_direct_absorption_at_10_per_μm_eV": 2.66, "direct_absorption_at_589_nm_per_μm": 0.76, "efficiency_of_an_ideal_solar_cell_0.5_μm_thick_by_direct_absorption_percent": 15.0}, "structure": {"cell": {"a": 3.873, "c": 5.231}, "sites": [["K", "1a", 0, 0, 0], ["Be", "1d", "1/3", "2/3", 0.5], ["As", "1f", "2/3", "1/3", 0.5]], "relaxed_in": "r²SCAN", "starting_structure": "a calculated one, made by putting other elements into a structure from the Materials Project or the Crystallography Open Database and relaxing it with the learned potential PET-OMat"}, "ground_state": {"method": "r²SCAN", "program": "dft", "energy_above_hull_meV_per_atom": 26, "magnetic_order": "none"}, "notes_on_the_results": {"notes": ["Every transition is moved up by 0.32 eV, which makes the least direct gap 1.81 eV, as in HSE06. The band gap in HSE06 is 1.69 eV, and without phonons nothing is absorbed between the two.", "The transition across r²SCAN's least direct gap, at Γ, is allowed: its Kane energy 2|p|²/m is 1.19 eV, as a mean over polarisations (1.8 across c and 0.00 along c). That is summed over the 2 transitions within about 0.03 eV of the lowest.", "Direct absorption that is under 1 per μm, but can still matter in a thick piece, begins at the least direct gap of 1.81 eV.", "Some polarisation reaches 1 per μm at 2.04 eV, and at 2.76 eV all of them do, a spread of 0.72 eV. By axis, it is first reached at 2.04 eV across c and 2.76 eV along c. In between, the strongest absorption falls back to 1.0 per μm, at 2.56 eV.", "Up to 9 eV, the mean ε₂, smoothed by 0.1 eV, has peaks of 7.8 at 2.9 eV and 13 at 5.4 eV.", "Light of 589 nm lies above the direct gap, so the index there is the real part of a complex one, which we haven't tested and which can change fast with the wavelength. The mean index rises by 0.5810 from 656 to 486 nm, for an Abbe number of 3.1, which doesn't count, since the crystal absorbs at or near those wavelengths.", "Sunlight (AM1.5G) offers 22.8 mA/cm² above the band gap of 1.69 eV, of which a film 500 nm thick on a mirror, with no reflection at its front, absorbs 11.9 by direct transitions. With only the radiative loss of a perfect absorber with that gap, a film's efficiency would be 15.0%.", "Spin–orbit coupling, which is left out, narrows the band gap by 0.08 eV, and may move the onsets by as much.", "The remaining notes are on the crystal's structure and ground state.", "The crystal lies 26 meV per atom above another structure of this formula, one from OQMD in space group Pnma."]}, "run_times": {"this_property": ["HSE06 single point with band energies (3 atoms, 245 k-points, bands at 3 k-points): 10 s on 16 vCPUs (Intel Xeon).", "r²SCAN single point with independent-particle optics (3 atoms, 294 k-points, 27 bands, k·p interpolation between the k-points): 10 s on 4 vCPUs (AMD EPYC).", "r²SCAN single point with independent-particle optics (3 atoms, 294 k-points, 1 k-point for the optics, 6 empty bands): 3 s on 4 vCPUs (AMD EPYC).", "Together these used 3.5 vCPU-minutes."]}}